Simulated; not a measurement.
{"formula": "VPt12Al3", "space_group": "P4/mmm", "property": "Bader charges", "method": {"name": "r²SCAN, with Bader's analysis of the density", "program": "our DFT code", "known_error": "In our tests on over 100 crystals, our DFT code's and VASP's mean charges of an element differed by 0.01 e in the median, and by about 0.3 e at most, in perchlorates, where our DFT code's match a calculation with all the electrons."}, "notes": ["Sites are numbered by element in the order of the structure's list, and are given only where an element's atoms differ by 0.05 e or more.", "A Bader charge is not an oxidation state: in a salt it's usually smaller, and in an alloy it also counts how the atoms share the space.", "Our own script averages the atoms' charges, and gives any maximum of the density on a bond between two like atoms of a non-metal or metalloid to those atoms.", "Electrons between the atoms, as in an electride, count as an atom's unless the density has a maximum there.", "The values leave out spin–orbit coupling.", "The remaining notes are on the crystal's structure and ground state.", "r²SCAN can give a metal moments that are too large, or that the real one lacks, and can choose the wrong order."], "caution": "The crystal's structure or ground state is in some doubt; see the notes after the results.", "structure": {"cell": {"a": 3.891, "c": 15.557}, "sites": [["V", "1a", 0, 0, 0], ["Pt", "1c", 0.5, 0.5, 0], ["Pt", "1d", 0.5, 0.5, 0.5], ["Pt", "2h", 0.5, 0.5, 0.2492], ["Pt", "4i", 0, 0.5, 0.1236], ["Pt", "4i", 0, 0.5, 0.375], ["Al", "1b", 0, 0, 0.5], ["Al", "2g", 0, 0, 0.2538]], "relaxed_in": "r²SCAN", "starting_structure": "a calculated one from the Alexandria database"}, "values": {"mean_charges_e": {"V": 1.44, "Pt": -0.66, "Al": 2.15}, "charges_of_unlike_sites_e": {"Pt1": -0.44, "Pt2": -0.73, "Pt3": -0.74, "Pt4": -0.55, "Pt5": -0.75}, "mean_basin_volumes_Å3": {"V": 9.0, "Pt": 17.6, "Al": 5.2}}, "ground_state": {"method": "r²SCAN", "program": "our DFT code", "energy_above_hull_meV_per_atom": 3, "magnetic_order": "antiferromagnetic", "kind_of_order_is_decided_in_this_method": false}, "notes_on_the_results": {"notes": ["The remaining notes are on the crystal's structure and ground state.", "The magnetic order is undecided, since the lowest states are too close to rank with confidence."]}, "run_times": {"this_property": ["Our DFT code, r²SCAN single point with Bader charges (32 atoms, 576 k-points, spin-polarised): 2.2 min on 16 vCPUs (AMD EPYC)."]}}